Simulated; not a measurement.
{"material": "amorphous SiO₂/largely crystalline HfO₂ with an oxide layer of La", "family": "dipole layers between amorphous silica and largely crystalline hafnia", "design": {"dopant": "La", "codopant": null, "share": 50}, "added_cations_1e14_per_cm2": {"La": 7.26}, "method": "Learned potentials made this structure. NEP89 quenched the two films, and PET-MAD relaxed them, and then, with every mass set to 25 u, melted the middle of the stack at 5000 K, held it at 3200 K for 4.5 ps, cooled it to 1400 K in 9 ps and then to 100 K, and relaxed it. r²SCAN at 500 eV (PAW, Γ point, dipole correction) then relaxed it for up to 12 steps, towards 0.12 eV/Å. Atoms tagged 0 stayed where the potentials put them, and those tagged 2 moved as one body. The undoped stacks' and crystalline oxides' values were calculated beforehand in the DFT code, with the same PAW files. A threshold shift is the vacuum step of a blank, which is the same stack with a layer of HfO₂, less this stack's.", "check_against_measurements": "This method missed its check: for six elements, differences between mean shifts were 0.32 V off, where 0.25 was allowed and predicting no change gives 0.44. That supports a large change's direction, and not its size. The other quantities are unchecked.", "limits": "There is no silicon channel, gate metal or fixed charge, and the layer was put at the interface by hand. The potentials have no explicit long-range electrostatics. PET-MAD's energies favour large dipoles more than r²SCAN's do, so it probably exaggerates differences between layers. The slab's free faces can set its gap. The melt's height is fixed by an assumed volume for each oxide, which the added thickness mostly repeats.", "note": "This is one small glass. Its step scatters from glass to glass by 0.6 to 1.2 V, depending on the layer, so only the mean of many is a prediction. A state's shares are as the DFT code divides it among the atoms, and another division would give other shares.", "zero_of_the_shifts": "The blank only adds HfO₂ to HfO₂, which should shift nothing, yet its vacuum step lies 0.26 ± 0.05 V from that of the stack with no layer, for an unknown cause. So the zero of these shifts is unsure by about that much, and those from the blank were mostly more negative than the measured ones.", "threshold_shift_of_all_cells_V": {"mean": -0.573, "standard_error": 0.06, "cells": 127, "mean_from_the_stack_with_no_layer": -0.309}, "r2SCAN": {"vacuum_step_hafnia_less_silica_eV": -0.062, "slab_gap_eV": 4.095, "highest_filled_state_shares": {"O": 0.95, "Si": 0.0, "Hf": 0.04, "La": 0.01}, "lowest_empty_state_shares": {"O": 0.08, "Si": 0.01, "Hf": 0.01, "La": 0.9}, "threshold_shift_V": -1.715, "largest_force_left_eV_per_angstrom": 0.084, "dopants": {"La": {"effective_coordination_number": 5.37, "oxygen_bond_angstrom": 2.432, "share_of_its_oxygens_on_Si": 0.57, "share_of_its_oxygens_on_Hf": 0.51}}, "Si_O_Si_bridges": 38, "oxygens_on_one_Si": 20, "O_O_bonds": 0}, "structure_from_the_learned_potentials": {"cell_angstrom": [10.5, 10.5, 30.0], "elements": "O O Si O Si Si Si O O O O Si O O O O O O O Si O Si O Si O Si Si O O Si O Si O O O O O Si O O Si O Si Si O O Si O O O O Si Si O O O Si O Si O O O O O O O O Si O Si Si O O O O O Hf O O Hf Hf Hf O O Hf O O O O O Hf O O Hf Hf Hf Hf O O O O O Hf O Hf O O O Hf O O O O O O O Hf Hf Hf Hf Hf O Hf Hf O O O O O O Hf O O Hf O O O Hf O O Hf O O O O O La La La O O O O O O La O O O O La La La La", "tags": "10101110010010010110101010010010010000111011101000000100111001110110001011212111111121122221121212111121122121122222111111212111111121111221111111111111111111111111", "positions_angstrom": [[5.842, 1.784, 13.876], [4.858, 1.587, 7.698], [5.19, 7.19, 9.524], [4.294, 5.002, 6.776], [2.793, 2.831, 12.774], [6.925, 0.612, 13.582], [4.09, 6.173, 16.912], [9.667, 4.363, 6.181], [8.791, 8.791, 8.324], [3.696, 1.394, 10.06], [9.619, 6.216, 7.844], [8.195, 3.984, 6.802], [4.823, 6.235, 10.835], [8.882, 0.385, 5.23], [7.023, 5.058, 6.445], [2.556, 3.536, 14.246], [2.601, 3.229, 5.965], [2.7, 1.257, 12.95], [0.083, 4.478, 9.901], [2.325, 1.642, 6.066], [5.672, 6.02, 16.575], [7.65, 1.052, 6.075], [3.216, 6.12, 13.092], [9.894, 7.629, 8.58], [0.513, 5.849, 12.15], [5.708, 5.776, 7.033], [1.197, 8.036, 6.305], [3.104, 8.109, 11.254], [0.794, 8.129, 7.902], [0.125, 5.529, 6.75], [6.619, 1.775, 10.399], [8.999, 10.402, 8.33], [2.305, 1.253, 7.669], [8.363, 5.585, 18.162], [0.942, 1.291, 5.323], [7.701, 0.554, 7.627], [5.988, 5.991, 8.621], [3.509, 1.893, 8.576], [0.776, 4.88, 15.677], [5.858, 4.159, 18.841], [8.1, 5.02, 12.488], [0.524, 9.231, 5.452], [0.993, 8.956, 13.88], [8.077, 1.304, 10.77], [4.156, 3.475, 12.259], [8.339, 3.732, 8.398], [3.34, 6.573, 11.538], [3.242, 3.494, 8.585], [4.696, 9.592, 7.142], [5.389, 7.23, 6.372], [7.774, 2.646, 6.022], [4.857, 0.524, 6.44], [4.173, 8.086, 7.049], [8.042, 4.731, 10.799], [3.883, 7.493, 8.543], [3.593, 0.827, 5.457], [9.074, 3.894, 9.858], [4.061, 6.322, 18.508], [10.036, 7.137, 11.816], [1.544, 5.079, 7.41], [6.196, 0.616, 5.542], [1.441, 3.359, 11.905], [2.481, 5.48, 10.615], [9.978, 7.384, 10.203], [0.556, 6.672, 5.684], [8.915, 0.218, 9.906], [9.214, 2.5, 10.685], [10.387, 0.167, 5.81], [2.803, 8.039, 6.188], [2.924, 4.26, 7.18], [1.14, 4.762, 11.11], [10.269, 0.291, 7.42], [4.674, 2.27, 16.81], [8.502, 1.018, 21.972], [6.093, 4.529, 22.947], [0.901, 7.649, 14.949], [1.818, 6.276, 23.924], [5.06, 6.296, 21.395], [2.61, 1.064, 20.082], [2.141, 6.371, 19.847], [6.384, 2.527, 17.981], [1.321, 8.258, 16.996], [4.632, 10.009, 17.358], [8.457, 8.015, 21.96], [9.503, 1.027, 23.701], [10.188, 2.501, 20.295], [2.047, 9.759, 18.152], [6.091, 1.029, 22.954], [8.289, 2.777, 24.048], [3.148, 8.027, 23.885], [6.981, 6.281, 22.328], [7.045, 3.319, 16.159], [3.359, 4.868, 16.17], [1.818, 9.773, 23.927], [4.078, 8.016, 22.035], [6.982, 2.778, 22.329], [3.412, 1.048, 18.031], [8.287, 6.271, 24.044], [2.433, 1.154, 16.11], [7.52, 9.911, 20.363], [2.574, 9.213, 13.804], [0.678, 7.823, 20.357], [9.505, 4.527, 23.689], [7.451, 0.564, 18.154], [1.822, 3.09, 16.164], [3.144, 1.025, 23.875], [0.066, 2.769, 22.985], [3.181, 8.158, 20.169], [6.981, 9.779, 22.332], [8.566, 4.403, 21.927], [2.616, 6.348, 22.048], [8.287, 9.773, 24.054], [0.066, 6.274, 22.988], [0.065, 9.773, 22.997], [6.091, 8.029, 22.956], [0.778, 4.522, 24.761], [4.09, 4.559, 22.052], [4.034, 1.063, 21.986], [2.163, 5.978, 14.787], [8.928, 4.274, 19.835], [6.3, 6.047, 18.654], [7.965, 0.489, 14.807], [9.503, 8.027, 23.697], [5.915, 9.893, 18.976], [3.146, 4.529, 23.873], [5.908, 9.909, 13.173], [4.971, 2.789, 21.586], [2.585, 9.804, 22.054], [5.815, 8.554, 9.998], [7.441, 2.71, 20.33], [1.592, 3.069, 20.142], [9.947, 8.74, 17.244], [0.778, 1.027, 24.77], [8.739, 1.126, 19.913], [0.188, 10.232, 14.465], [6.551, 4.804, 12.841], [3.01, 4.543, 20.263], [1.817, 2.774, 23.922], [0.777, 8.021, 24.769], [5.1, 1.295, 19.202], [1.612, 9.607, 20.174], [6.638, 8.066, 18.626], [2.015, 2.802, 18.15], [2.507, 2.739, 22.031], [1.364, 6.665, 18.001], [0.414, 4.89, 19.908], [5.535, 3.831, 10.619], [9.005, 7.986, 19.569], [4.077, 0.074, 14.887], [10.462, 2.393, 15.647], [9.03, 4.004, 13.347], [0.168, 8.426, 12.548], [5.067, 9.795, 21.222], [3.21, 7.298, 16.061], [8.638, 6.594, 12.471], [4.416, 9.979, 11.238], [7.542, 6.023, 20.375], [8.093, 0.889, 12.36], [10.218, 10.276, 19.65], [8.742, 2.862, 18.194], [9.003, 4.409, 16.262], [5.361, 3.861, 14.765], [9.353, 0.368, 16.556], [10.215, 1.853, 13.374]]}, "structure_after_r2SCAN": {"cell_angstrom": [10.5, 10.5, 30.0], "elements": "O O Si O Si Si Si O O O O Si O O O O O O O Si O Si O Si O Si Si O O Si O Si O O O O O Si O O Si O Si Si O O Si O O O O Si Si O O O Si O Si O O O O O O O O Si O Si Si O O O O O Hf O O Hf Hf Hf O O Hf O O O O O Hf O O Hf Hf Hf Hf O O O O O Hf O Hf O O O Hf O O O O O O O Hf Hf Hf Hf Hf O Hf Hf O O O O O O Hf O O Hf O O O Hf O O Hf O O O O O La La La O O O O O O La O O O O La La La La", "tags": "10101110010010010110101010010010010000111011101000000100111001110110001011212111111121122221121212111121122121122222111111212111111121111221111111111111111111111111", "positions_angstrom": [[5.704, 1.983, 13.708], [4.858, 1.587, 7.698], [5.189, 7.208, 9.523], [4.294, 5.002, 6.776], [2.668, 2.969, 12.701], [6.78, 0.789, 13.509], [3.931, 6.501, 16.727], [9.667, 4.363, 6.181], [8.791, 8.791, 8.324], [3.675, 1.4, 10.057], [9.619, 6.216, 7.844], [8.195, 3.984, 6.802], [4.738, 6.266, 10.797], [8.882, 0.385, 5.23], [7.023, 5.058, 6.445], [2.464, 3.709, 14.153], [2.601, 3.229, 5.965], [2.58, 1.405, 12.891], [-0.014, 4.594, 9.893], [2.325, 1.642, 6.066], [5.504, 6.327, 16.37], [7.65, 1.052, 6.075], [3.16, 6.245, 13.022], [9.894, 7.629, 8.58], [0.447, 5.987, 12.175], [5.708, 5.776, 7.033], [1.197, 8.036, 6.305], [2.977, 8.151, 11.12], [0.794, 8.129, 7.902], [0.125, 5.529, 6.75], [6.626, 1.89, 10.232], [8.999, 10.402, 8.33], [2.305, 1.253, 7.669], [8.201, 5.9, 17.971], [0.942, 1.291, 5.323], [7.701, 0.554, 7.627], [5.988, 5.991, 8.621], [3.509, 1.893, 8.576], [0.612, 5.11, 15.495], [5.704, 4.488, 18.634], [7.969, 5.176, 12.421], [0.524, 9.231, 5.452], [0.874, 9.169, 13.729], [8.032, 1.368, 10.703], [3.995, 3.634, 12.134], [8.339, 3.732, 8.398], [3.253, 6.633, 11.456], [3.242, 3.494, 8.585], [4.696, 9.592, 7.142], [5.389, 7.23, 6.372], [7.774, 2.646, 6.022], [4.857, 0.524, 6.44], [4.173, 8.086, 7.049], [7.955, 4.809, 10.753], [3.883, 7.493, 8.543], [3.593, 0.827, 5.457], [9.009, 3.953, 9.867], [3.914, 6.667, 18.322], [9.95, 7.259, 11.792], [1.544, 5.079, 7.41], [6.196, 0.616, 5.542], [1.302, 3.475, 11.856], [2.362, 5.571, 10.546], [9.96, 7.397, 10.177], [0.556, 6.672, 5.684], [8.909, 0.271, 9.891], [9.178, 2.567, 10.699], [10.387, 0.167, 5.81], [2.803, 8.039, 6.188], [2.924, 4.26, 7.18], [1.03, 4.894, 11.097], [10.269, 0.291, 7.42], [4.46, 2.578, 16.636], [8.304, 1.365, 21.781], [5.892, 4.878, 22.754], [0.734, 7.888, 14.805], [1.618, 6.624, 23.731], [4.869, 6.645, 21.188], [2.432, 1.388, 19.927], [1.958, 6.706, 19.674], [6.193, 2.833, 17.808], [1.171, 8.562, 16.824], [4.433, 10.3, 17.205], [8.251, 8.355, 21.773], [9.303, 1.375, 23.508], [9.999, 2.838, 20.114], [1.85, 10.075, 17.992], [5.891, 1.377, 22.761], [8.089, 3.125, 23.855], [2.947, 8.376, 23.692], [6.78, 6.63, 22.136], [6.854, 3.583, 15.988], [3.176, 5.185, 16.038], [1.618, 10.121, 23.734], [3.879, 8.363, 21.853], [6.781, 3.126, 22.136], [3.211, 1.349, 17.892], [8.087, 6.62, 23.851], [2.248, 1.397, 15.98], [7.334, 10.24, 20.18], [2.458, 9.382, 13.609], [0.49, 8.161, 20.189], [9.304, 4.876, 23.496], [7.257, 0.881, 17.98], [1.664, 3.341, 16.027], [2.943, 1.373, 23.682], [-0.134, 3.118, 22.792], [2.989, 8.504, 19.978], [6.781, 10.127, 22.139], [8.363, 4.749, 21.734], [2.429, 6.691, 21.862], [8.086, 10.121, 23.862], [-0.135, 6.623, 22.795], [-0.135, 10.121, 22.804], [5.89, 8.377, 22.763], [0.578, 4.871, 24.568], [3.896, 4.904, 21.865], [3.833, 1.412, 21.796], [1.988, 6.232, 14.644], [8.74, 4.612, 19.644], [6.111, 6.38, 18.464], [7.815, 0.73, 14.738], [9.303, 8.376, 23.504], [5.733, 10.195, 18.822], [2.945, 4.877, 23.68], [5.782, 10.05, 13.166], [4.774, 3.134, 21.393], [2.395, 10.141, 21.873], [5.793, 8.57, 10.015], [7.237, 3.044, 20.143], [1.397, 3.415, 19.974], [9.791, 9.002, 17.082], [0.577, 1.376, 24.578], [8.549, 1.472, 19.735], [0.083, 10.443, 14.329], [6.418, 4.982, 12.747], [2.824, 4.883, 20.07], [1.617, 3.122, 23.729], [0.576, 8.37, 24.576], [4.914, 1.598, 19.02], [1.407, 9.94, 20.004], [6.478, 8.397, 18.407], [1.836, 3.094, 18.005], [2.312, 3.087, 21.846], [1.211, 6.979, 17.825], [0.224, 5.227, 19.74], [5.478, 3.874, 10.586], [8.817, 8.302, 19.373], [3.926, 0.285, 14.818], [10.303, 2.627, 15.53], [8.893, 4.181, 13.292], [0.041, 8.613, 12.416], [4.878, 10.131, 21.028], [3.046, 7.619, 15.884], [8.53, 6.736, 12.394], [4.281, 9.975, 11.268], [7.351, 6.36, 20.176], [7.954, 0.97, 12.283], [10.018, 10.613, 19.433], [8.557, 3.159, 18.033], [8.834, 4.653, 16.09], [5.146, 4.104, 14.637], [9.205, 0.633, 16.484], [10.065, 2.025, 13.286]]}, "run_times": ["melt and quench of 2 cells with the learned potential PET-MAD, 64 runs (164 atoms): 2,375 to 5,383 s each on 4 vCPUs (AMD EPYC, Intel Xeon).", "r²SCAN relaxation, 128 runs (164 atoms): 133 to 978 s each on 16 vCPUs (AMD EPYC, Intel Xeon).", "HSE06 single point, 4 runs (164 atoms): 462 to 799 s each on 16 vCPUs (AMD EPYC, Intel Xeon)."]}